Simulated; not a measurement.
{"formula": "NiZnAl4", "space_group": "I4_1/amd", "property": "relaxed structure and formation energy", "method": {"name": "r²SCAN", "program": "dft", "known_error": "On alloys and other crystals with few anions or none in our tests, it missed measured formation enthalpies by 0.05 eV per atom and volumes by 1.5% on average. Its competing phases and elements may have used one too. Put on one zero, their energies agreed within 0.13 meV per atom in nine of ten, but about one magnetic run in fifty ended in another state."}, "notes": ["A learned potential took the relaxation's first steps, and DFT finished it. No distortion of lower symmetry was looked for, except any that an order of spins or orbitals brings, so the crystal may be unstable against one.", "The hull is built from a list of measured and predicted phases of these elements, in the same method. Most of those were relaxed by a learned potential and then loosely by DFT, which in a few left the potential's cell as it was.", "In our tests the cohesive energies of 22 transition metals missed by 0.4 eV per atom on average, and a compound carries its elements' errors in proportion.", "The states at the Fermi level are averaged over about 0.1 eV.", "The formation energy is relative to ferromagnetic fcc Ni, hcp Zn and fcc Al.", "Our list of phases has no other structure of this formula, so none was compared."], "structure": {"origin_choice": 2, "cell": {"a": 5.809, "c": 11.38}, "sites": [["Ni", "4a", 0, 0.75, 0.125], ["Zn", "4b", 0, 0.25, 0.375], ["Al", "16f", 0.2317, 0, 0]], "relaxed_in": "r²SCAN", "before_relaxation": {"source": "a calculated one from the Alexandria database", "space_group": "I4_1/amd", "origin_choice": 2, "cell": {"a": 5.88, "c": 11.406}, "sites": [["Ni", "4a", 0, 0.75, 0.125], ["Zn", "4b", 0, 0.25, 0.375], ["Al", "16f", 0.231, 0, 0]]}}, "values": {"formation_energy_eV_per_atom": -0.266, "energy_above_hull_meV_per_atom": 9, "cohesive_energy_eV_per_atom": 3.68, "band_gap_eV": 0.0, "states_at_fermi_level_per_eV_per_atom": 0.3, "unenhanced_sommerfeld_coefficient_mJ_per_K2_per_mol_of_atoms": 0.71, "density_g_per_cm3": 4.01, "volume_Å3_per_atom": 16.0, "magnetic_order": "none", "dimensions_of_bonding": 3, "is_polar": false, "nearest_neighbours_Å": {"Ni–Al": 2.44, "Zn–Al": 2.56}, "neighbours": {"Ni": "8 Al at 2.44 Å [cube]", "Zn": "8 Al at 2.56 Å [cube]", "Al": "2 Ni at 2.44 Å, 2 Zn at 2.56 Å and 6 Al at 2.69 to 3.12 Å"}, "lowest_mixture_of_other_formulas": [{"formula": "NiAl3", "space_group": "Pnma", "share_of_atoms": 0.667, "formation_energy_eV_per_atom": -0.412, "structure_is_from": "the Materials Project"}, {"formula": "Al", "share_of_atoms": 0.167}, {"formula": "Zn", "share_of_atoms": 0.167}], "energy_above_that_mixture_meV_per_atom": 9}, "notes_on_the_results": {"notes": ["The relaxed crystal is itself among the listed phases, one from Alexandria.", "No lower state came from starting with parallel spins."]}, "run_times": {"relaxation_and_ground_state": ["The learned potential PET-OMat, first guess at the structure, which DFT may not use (12 atoms): 7 s on 4 vCPUs (Intel Xeon).", "r²SCAN single point, 5 runs (12 atoms): from 7 s (200 k-points, spin-polarised, light settings) to 12 s (200 k-points, light settings) on 4 vCPUs, summing to 47 s.", "r²SCAN relaxation (12 atoms, 200 k-points, 5 steps): 24 s on 4 vCPUs (Intel Xeon Platinum 8259CL).", "r²SCAN single point with band energies (12 atoms, 245 k-points, bands at 105 k-points): 25 s on 4 vCPUs (Intel Xeon Platinum 8259CL).", "Together these used 6.9 vCPU-minutes."]}}